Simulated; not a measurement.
{"formula": "MnCo3P4", "space_group": "Pm", "property": "magnetic moments under pressure", "method": {"name": "r²SCAN, from cells of slightly less and more volume with the shape and atoms relaxed, at 0 K", "program": "dft", "known_error": "In our tests of r²SCAN on three strongly magnetic metals, the net moment's fall with pressure was within 12% of the measured one in two of them, but three times too small in YFe₂, and in 29 crystals whose d ln m/d ln V was 1 or more, another meta-GGA found no magnetic order in half, and typically differed by a factor of two in the rest."}, "notes": ["The remaining notes are on the crystal's structure and ground state.", "r²SCAN puts the magnetic metals Cr, Fe and Co too low in energy beside many of their compounds, so one that has been made can seem unstable, most of all where that element is among its competing phases.", "r²SCAN can give a metal moments that are too large, or that the real one lacks, and can choose the wrong order."], "caution": "The crystal's structure or ground state is in some doubt; see the notes after the results.", "values": {"log_moment_slope_with_log_volume": 7.06, "hydrostatic_bulk_modulus_GPa": 192}, "structure": {"cell": {"a": 5.026, "b": 3.226, "c": 5.595, "beta": 90.16}, "sites": [["Mn", "1a", 0, 0, 0], ["Co", "1a", 0.4985, 0, 0.1057], ["Co", "1b", 0.5009, 0.5, 0.5093], ["Co", "1b", 1.0017, 0.5, 0.6008], ["P", "1a", 0.1853, 0, 0.3807], ["P", "1a", 0.6929, 0, 0.725], ["P", "1b", 0.3055, 0.5, 0.8849], ["P", "1b", 0.8064, 0.5, 0.2275]], "relaxed_in": "r²SCAN", "starting_structure": "a calculated one from the Open Quantum Materials Database"}, "ground_state": {"method": "r²SCAN", "program": "dft", "energy_above_hull_meV_per_atom": 32, "magnetic_order": "ferromagnetic", "kind_of_order_is_decided_in_this_method": false}, "notes_on_the_results": {"notes": ["With 2% less and more volume (steps of 0.02 in ln V), and the shape and atoms relaxed, in the same magnetic order, the pressure changes by +4.08 and −3.59 GPa, which is a bulk modulus of 192 GPa. Each 1% of volume changes a by 0.30%, b by 0.40% and c by 0.30%, and the angles too.", "The integral of the spin density's size, which is 0.23 μB per atom, changes by −12.16% when squeezed and by +16.07% when stretched, so d ln m/d ln V is 7.06. The net moment changes by −0.011 and +0.015 μB per formula unit.", "The remaining notes are on the crystal's structure and ground state.", "The magnetic order is undecided, since the lowest states are too close to rank with confidence."]}, "run_times": {"this_property": ["r²SCAN relaxation in a fixed cell, 7 runs (8 atoms, 924 k-points, spin-polarised): from 43 s (3 steps) to 73 s (5 steps) on 16 vCPUs, summing to 6.7 min."]}}